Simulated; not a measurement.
{"formula": "La3MgBi5", "space_group": "P6_3/mcm", "property": "surface energy and work function", "of": {"face": "(1 0 -1 1)", "terminations": ["half a plane of LaBi, with Bi at 0.43 Å beneath it as cut", "half a plane of LaBi, with Bi at 0.43 Å beneath it as cut"]}, "method": {"name": "r²SCAN+rVV10 on a slab", "program": "dft", "known_error": "In our r²SCAN tests, work functions were 0.2 eV too low on average and up to 0.7 (37 faces of 16 crystals), and five elements' mean surface energies within 21% of measurement; compounds' are untested."}, "notes": ["The surface stress is rough: in our test on one face of a metal, it went from 0.8 to 1.9 N/m with the mesh and the thickness.", "The cut leaves half of one plane on each side, and a face that ends in a whole plane can have very different values.", "The slab's two sides end in the same planes, but their atoms may lie differently, so its energy and stress are their means, and any pair of numbers has one for each.", "The slab is bare and stoichiometric. A learned potential (PET-OMat) chose its cut and starting positions, from which r²SCAN+rVV10 relaxed it, with its middle held. A reconstruction may have been missed, and no other thickness was tried.", "The values leave out spin–orbit coupling."], "caution": "Some of these results are doubtful; see the notes after them.", "structure": {"cell": {"a": 9.807, "c": 6.537}, "sites": [["La", "6g", 0.38, 0, 0.25], ["Mg", "2b", 0, 0, 0], ["Bi", "4d", "1/3", "2/3", 0], ["Bi", "6g", 0.7349, 0, 0.25]], "relaxed_in": "r²SCAN+rVV10", "starting_structure": "a calculated one from the Materials Project", "slab": {"atoms": 72, "thickness_A": 10.4, "surface_cell": {"a": 11.79, "b": 18.2, "gamma": 78.5}}}, "values": {"mean_surface_energy_J_per_m2": 0.81, "work_function_eV": [3.9, 3.92], "mean_tensile_surface_stress_averaged_over_directions_N_per_m": 0.7, "outer_atoms_move_out_from_slab_middle_A": [{"Bi": 0.09, "La": -0.31}, {"Bi": 0.13, "La": -0.31}]}, "ground_state": {"method": "r²SCAN+rVV10", "program": "dft", "energy_above_hull_meV_per_atom": 46, "magnetic_order": "none"}, "notes_on_the_results": {"notes": ["Relaxing forms new Bi–Bi bonds of 3.18 Å in place of severed ones.", "It moves Bi atoms by up to 1.2 Å, so the values are of a face that has rearranged, and may no longer end as it was cut.", "The cut breaks 17.1 La–Bi (3.31 to 3.48 Å), 2.9 La–La (4.03 Å), 2.9 Mg–Bi (3.07 Å), 1.9 Bi–Bi (3.27 Å) and 1.0 Mg–Mg (3.27 Å) bonds per nm², for the two new faces together.", "Another cut of this face gives 0.82 J/m², as the mean of its two sides.", "Another cut of this face gives 0.83 J/m²."]}, "run_times": {"this_property": ["The learned potential PET-OMat, first guess at the structure, which DFT may not use (18 atoms): 8 s on 4 vCPUs (AMD EPYC).", "The learned potential PET-OMat, screening and relaxations of candidate slabs, 4 runs: from 82 s (at most 112 atoms, 1 face) to 3.8 min (at most 112 atoms, 11 faces) on 16 vCPUs, summing to 9.6 min.", "r²SCAN+rVV10 relaxation in a fixed cell, 5 runs (cell with vacuum): from 41 s (36 atoms, 24 k-points, 6 steps) to 9.2 min (72 atoms, 8 k-points, 10 steps) on 16 vCPUs, summing to 25 min.", "r²SCAN+rVV10 single point, 9 runs: from 49 s (18 atoms, 432 k-points) to 4.0 min (72 atoms, 18 k-points, cell with vacuum) on 16 vCPUs, summing to 24 min.", "r²SCAN+rVV10 single point (72 atoms, 15 k-points, cell with vacuum): 10 s on one H100 GPU.", "Together these used 16 vCPU-hours and 10 s of an H100.", "These runs were for 5 cuts of its faces together."]}}